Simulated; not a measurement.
{"material": "amorphous Al₄₅B₂₇Si₂₃Ba₅ oxide", "nominal_atomic_percent": {"Al": 17.37, "B": 10.42, "Ba": 1.93, "O": 61.39, "Si": 8.88}, "how_its_cells_were_made": "The learned potential PET-MAD-S 1.6 cooled 6 melts of about 101 atoms (starting temperature 3800 to 4400 K) at 110 to 120 K/ps, with its pressure corrected to DFT's, to 45% of their starting temperature, and then to 300 K in a few ps. VASP, in r²SCAN+rVV10 without spin, then relaxed each glass's atoms and volume at 0 K. Springs kept the hot anions from pairing. So fast a quench leaves more disorder than a real glass has, and the composition may really crystallise or unmix.", "cell": "Number 4 of 6. One cell's values scatter about the glass's.", "atoms_in_the_cell": {"Al": 17, "B": 11, "Ba": 2, "O": 62, "Si": 9}, "structure": {"method": "A learned potential's quench, last relaxed in r²SCAN+rVV10 by our DFT code.", "cubic_cell_side_angstrom": 10.891, "positions_angstrom": {"Al": [[4.09, 6.72, 10.57], [10.86, 4.55, 2.69], [1.11, 8.48, 10.26], [8.05, 4.33, 9.49], [5.94, 1.79, 4.98], [8.57, 6.71, 3.24], [3.84, 10.23, 5.61], [7.25, 3.83, 3.48], [10.81, 7.16, 1.65], [9.78, 8.39, 4.74], [10.6, 5.39, 5.66], [8.42, 3.15, 6.34], [10.36, 1.3, 2.43], [7.47, 9.0, 2.42], [9.65, 6.61, 9.43], [9.91, 0.75, 7.73], [6.14, 3.59, 7.83]], "B": [[5.91, 6.3, 3.8], [8.22, 0.35, 1.0], [8.43, 2.89, 0.97], [0.78, 0.35, 0.17], [3.28, 1.97, 5.92], [2.53, 8.39, 1.28], [5.36, 10.67, 8.01], [4.13, 5.55, 7.91], [0.98, 10.01, 6.25], [4.28, 6.04, 5.68], [3.71, 1.6, 8.4]], "Ba": [[6.87, 8.21, 6.48], [5.15, 2.83, 0.73]], "O": [[3.26, 2.11, 9.57], [4.65, 9.13, 4.56], [0.8, 4.74, 4.33], [7.04, 5.62, 3.39], [10.83, 2.94, 2.37], [6.51, 2.51, 6.49], [2.61, 2.92, 5.23], [7.53, 3.47, 1.8], [3.75, 5.82, 9.16], [0.4, 0.03, 7.01], [7.76, 7.48, 1.48], [4.93, 0.98, 8.52], [1.27, 3.65, 8.74], [9.08, 10.56, 8.78], [6.53, 10.16, 8.48], [3.26, 5.48, 4.98], [8.47, 3.66, 4.68], [5.84, 9.53, 2.22], [8.0, 6.14, 10.03], [10.59, 7.31, 10.72], [9.91, 4.91, 9.07], [4.23, 1.13, 5.3], [1.2, 8.38, 1.38], [6.36, 3.65, 9.59], [7.81, 4.26, 7.66], [2.83, 4.01, 2.84], [7.87, 8.67, 10.07], [8.93, 1.36, 6.33], [9.93, 2.31, 8.48], [10.08, 8.02, 3.04], [5.69, 7.3, 10.63], [2.16, 10.15, 5.62], [5.76, 2.97, 3.73], [0.84, 1.63, 10.47], [7.41, 0.35, 10.76], [4.13, 6.57, 6.93], [1.04, 10.21, 10.25], [3.32, 8.75, 2.3], [8.92, 9.73, 5.55], [8.49, 10.19, 1.74], [4.73, 9.95, 7.08], [2.92, 8.05, 10.86], [4.62, 4.35, 7.46], [5.55, 6.15, 5.12], [1.28, 8.1, 8.55], [7.72, 8.15, 3.95], [10.24, 3.95, 6.62], [8.82, 3.36, 10.72], [2.29, 3.68, 0.34], [3.81, 5.63, 1.02], [1.15, 5.64, 1.75], [0.32, 8.69, 6.03], [8.83, 1.54, 1.37], [9.45, 6.58, 5.02], [5.2, 7.09, 2.98], [9.77, 0.69, 3.92], [0.46, 0.27, 1.48], [3.01, 1.79, 7.24], [9.69, 7.49, 7.92], [0.79, 6.22, 6.71], [7.1, 0.53, 4.62], [9.65, 5.71, 2.25]], "Si": [[2.52, 4.82, 1.45], [0.34, 7.62, 7.36], [10.62, 3.72, 8.22], [8.67, 0.36, 5.02], [7.76, 10.19, 9.55], [2.4, 4.27, 4.38], [1.81, 2.77, 9.98], [4.76, 8.67, 3.02], [7.25, 7.37, 10.84]]}}, "density": {"method": "The volume that VASP's r²SCAN+rVV10 gave after the learned potential's quench.", "known_error": "It was 4% from the measured density (root mean square) in 45 oxide glasses and dense films.", "g_per_cm3": 2.7}, "thermal_conductivity": {"method": "Calculated by the harmonic theory of Allen and Feldman, in r²SCAN+rVV10 without spin, by our plane-wave PAW DFT code. That relaxed the cell's atoms again at its volume, to 0.003 eV/Å, and found its force constants by perturbation theory, at 500 eV and Γ. They were interpolated to 4×4×4 wavevectors, with the long-ranged forces of the Born charges. A mode's diffusivity sums its couplings to the others by the heat flux, and we gave that sum's delta function a Gaussian's standard deviation of 1.6 meV, which is four spacings of the lower half of the modes. The modes have Bose–Einstein statistics, and the structure is frozen at every temperature. Anharmonicity, the long free paths of sound waves, any electrons' heat and a film's interfaces are left out.", "known_error": "It usually reads low, and it failed its check on films. For about 55 bulk oxide glasses at room temperature, it gave a median 0.8 of the measured value, and 0.65 to 1.1 for eight in ten. About a quarter of those were measured as diffusivities, which we multiplied by our own heat capacities. For 19 oxide and nitride films the median was 0.8 too, but that range was 0.5 to 1.6, and it predicted the changes between one laboratory's films no better than assuming none. In–Zn and In–Ga–Zn oxides read 0.45 to 0.75, and no oxide of Hf or Zr could be checked. Other temperatures are nearly unchecked, and the cold values can be much lower still, as Si₃N₄'s was at 100 K.", "at_300_k_w_per_m_k": 0.883, "along_x_y_and_z_at_300_k_w_per_m_k": [0.765, 0.921, 0.964], "by_temperature_w_per_m_k": {"100 K": 0.412, "150 K": 0.59, "200 K": 0.719, "250 K": 0.814, "300 K": 0.883, "400 K": 0.976, "500 K": 1.03, "600 K": 1.07}}, "dielectric_response": {"method": "Perturbation theory in r²SCAN+rVV10 by our DFT code, on a shifted 2×2×2 mesh, with the ions' part from the harmonic modes at Γ. One soft mode can dominate that part in a cell.", "known_error": "These weren't themselves checked against measurements. In 356 oxide cells both constants were a median 2% above those of a method in VASP, whose static constant erred by about 25% against measured oxides. That one was 1.6 to 1.8 times too high for five of nine films with much La or Zr, and only 0.4 to 0.6 of the four highest measured constants, those of Nb₂O₅, SrTa₂O₆, LaLuO₃ and a bismuth borate.", "electronic_dielectric_constant": 2.45, "static_dielectric_constant": 6.64, "mean_born_charges_e": {"Al": 2.7, "B": 2.24, "Ba": 2.59, "O": -1.69, "Si": 3.22}}, "run_times": ["r²SCAN+rVV10 relaxation, perturbation theory with a field and Allen–Feldman sums in our DFT code (101 atoms): 389 s on 16 vCPUs (AMD EPYC)."]}